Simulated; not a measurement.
{"formula": "TlIn2PaSe4", "space_group": "P2/m", "property": "orbital make-up of the electronic states", "method": {"name": "r²SCAN+rVV10, with Löwdin's projections of the states", "program": "our DFT code", "known_error": "In our tests on 61 crystals, our DFT code and VASP agreed within 0.05 eV on a centre and 1 point on a share nine times in ten, but another choice of orbitals often changes a share by 10 to 60% of itself, and typically moves a centre by 0.1 eV, or by 0.3 for an early metal's d and 0.7 for a metal's p."}, "notes": ["Our DFT code projects the states on free atoms' orbitals, made orthogonal by Löwdin's method, and our own script averages over energy, so counts and shares are approximate.", "A shell's centre is the mean energy of the middle 80% of its filled states, over all its element's atoms, and its marks are the means around their 10% and 90% points. Its count includes its share of the bonds, so a formally empty shell has one too.", "In reality the 5f states of Pa are much changed by spin–orbit coupling and by correlation, which are left out, so their figures are only a rough guide.", "Densities of states are of both spins, and are converged to about 5%, except beside narrow peaks and in dips. Those at the Fermi level are averaged over about 0.1 eV, so beside a steep edge they take in its tail.", "The rest of the states lies in shells that aren't named, such as most elements' outer s, or in no orbital, as between the atoms. Most metals' empty p shells aren't projected on, so their neighbours' counts and shares take in part of that weight.", "The d shell of Pa is wide enough to take in part of the neighbours' states, so its weight in the filled states and at the Fermi level can be too high.", "These states are calculated without spin–orbit coupling, which would split In 5p, Se 4p and Tl 6p.", "The remaining notes are on the crystal's structure and ground state.", "Few compounds of Pa have been made, so a missing competing phase is likelier than usual.", "A partly filled 5f shell has several states in r²SCAN, and a calculation can end in one that is up to 0.1 eV per atom above the lowest, with another gap and another ranking of the magnetic orders.", "r²SCAN puts the filled 5f levels of protactinium too high and the empty ones too low, which can close a gap, and then makes its magnetic order unreliable.", "r²SCAN+rVV10 can give a metal moments that are too large, or that the real one lacks, and can choose the wrong order."], "caution": "The crystal's structure or ground state is in some doubt; see the notes after the results.", "structure": {"cell": {"a": 7.485, "b": 4.075, "c": 7.889, "beta": 106.81}, "sites": [["Tl", "1a", 0, 0, 0], ["In", "1e", 0.5, 0.5, 0], ["In", "1g", 0.5, 0, 0.5], ["Pa", "1f", 0, 0.5, 0.5], ["Se", "2m", 0.2284, 0, 0.7109], ["Se", "2n", 0.2493, 0.5, 0.2927]], "relaxed_in": "r²SCAN+rVV10", "starting_structure": "a calculated one from the Alexandria database"}, "values": {"filled_shells": {"Tl 6s": {"electrons_per_atom": 1.9, "centre_eV": -5.22, "lower_mark_eV": -6.9, "upper_mark_eV": -1.7}, "Tl 6p": {"electrons_per_atom": 1.0, "centre_eV": null, "lower_mark_eV": null, "upper_mark_eV": -1.3}, "In 5s": {"electrons_per_atom": 1.7, "centre_eV": -4.08, "lower_mark_eV": -6.6, "upper_mark_eV": -0.6}, "In 5p": {"electrons_per_atom": 1.1, "centre_eV": null, "lower_mark_eV": null, "upper_mark_eV": -2.5}, "Pa 6d": {"electrons_per_atom": 2.6, "centre_eV": null, "lower_mark_eV": null, "upper_mark_eV": -0.9}, "Pa 5f": {"electrons_per_atom": 1.7, "centre_eV": -1.45, "lower_mark_eV": -3.6, "upper_mark_eV": -0.2}, "Se 4p": {"electrons_per_atom": 4.4, "centre_eV": -3.34, "lower_mark_eV": -5.5, "upper_mark_eV": -1.9}}, "states_at_the_fermi_level_per_eV_per_atom": 0.38, "mean_states_per_eV_per_atom_in_ranges_from_the_fermi_level": {"−1.5 to 0 eV": 0.24, "−0.3 to 0 eV": 0.44, "0 to 0.3 eV": 0.3, "0 to 1.5 eV": 1.15}, "shares_at_the_fermi_level_percent": {"In 5s": 28, "Pa 5f": 27, "Se 4p": 18, "Pa 6d": 15, "Tl 6p": 5, "Tl 6s": 1, "In 5p": 1, "the rest": 4}, "states_at_the_fermi_level_per_eV_per_atom_of_its_element": {"Tl 6s": 0.042, "Tl 6p": 0.14, "In 5s": 0.43, "In 5p": 0.018, "Pa 6d": 0.47, "Pa 5f": 0.84, "Se 4p": 0.14}}, "ground_state": {"method": "r²SCAN+rVV10", "program": "our DFT code", "energy_above_hull_meV_per_atom": 104, "magnetic_order": "ferromagnetic", "kind_of_order_is_decided_in_this_method": false}, "notes_on_the_results": {"notes": ["Part of Tl 6p lies far down, among the s bands, which pull its lower mark down to −13.3 eV, and can pull its centre too, which comes out at −4.85 eV, so neither is given as a value.", "Part of In 5p lies far down, among the s bands, which pull its lower mark down to −13.4 eV, and can pull its centre too, which comes out at −5.39 eV, so neither is given as a value.", "Part of Pa 6d lies far down, among the s bands, which pull its lower mark down to −13.4 eV, and can pull its centre too, which comes out at −4.70 eV, so neither is given as a value.", "Energies are from the Fermi level, and states are counted down to −12 eV, or −17 for Tl 6s, Tl 6p, In 5s, In 5p, Pa 6d and Se 4p. A shell may have gaps between its marks, so its centre is a mean and needn't be a level. Weight in a distant band can pull a mark far out, and the centre too.", "Within 1.5 eV of the Fermi level the density of states, per eV and atom and averaged over about 0.1 eV, is highest (2.09) at +1.00 eV. It stays above half of that from +0.58 to +1.43 eV. Within 1.5 eV of the Fermi level it is lowest (0.027) at −0.90 eV.", "The remaining notes are on the crystal's structure and ground state.", "The ground state's moments on protactinium are the spins alone, without the orbital moments that spin–orbit coupling brings. The real moments on protactinium, and their order, may be quite different, or they may vanish.", "The magnetic order is undecided, since the lowest states are too close to rank with confidence."]}, "run_times": {"this_property": ["Our DFT code, r²SCAN+rVV10 single point with density of states (8 atoms, 225 k-points, 1,296-point k-mesh for the density of states, spin-polarised): 58 s on 16 vCPUs (AMD EPYC)."]}}